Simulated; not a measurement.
{"material": "monolayer WS₂ on Cu₃Au(111)", "family": "contacts to monolayer semiconductors", "design": {"channel": "WS2", "contact": "Cu3Au", "face": null}, "system": "monolayer WS₂ on Cu₃Au(111)", "channel": "WS₂", "contact": "Cu₃Au", "contact_structure": "L1₂", "contact_face": "(111)", "method": "One unstrained sheet on a slab of the contact, relaxed in r²SCAN+rVV10 by our DFT code, with 0.1 eV of Gaussian smearing, from a structure that the learned potential PET-MAD had chosen and relaxed. The free sheet's HSE06 band edges, with spin–orbit shifts from r²SCAN in VASP, are placed by the electrostatic potential at the sheet's innermost atoms. The values are the cells' weighted mean.", "check_against_measurements": {"summary": "Against published spectra of 18 monolayers on clean conductors (such as those of Bruix et al.), hole barriers were 0.20 eV off (root mean square, and 0.64 at worst), and the change from one channel to another 0.13 eV off, while three monolayer transistors' electron barriers (Xing et al. and Liu et al.) were 0.16 to 0.63 eV under the calculated ones. The change from one contact to another is much less sure: in those spectra it was 0.23 eV off, no better than predicting no change (0.20), and in devices, mostly of thicker flakes that were calculated as one sheet, it was 0.34 eV off against 0.42, a gain that rests on one laboratory's series, with only 5 of 14 large calculated changes measured at half their size or more. One more measured contact gave no result, as its relaxation didn't settle. A later comparison, with one spectrum each of MoSSe, WSSe, PtTe₂, phosphorene, arsenene and PbI₂ (such as that of Sakano et al.), was worse: their hole barriers were 0.38 eV off (0.73 for phosphorene), and a change of channel 0.41 eV, against 0.73 for predicting none. Beyond those, only the dichalcogenides of Mo and W, PtSe₂, InSe and GaSe were compared. The other properties, the metallic compounds and most of the other contacts weren't.", "properties": {"electron barrier": {"bar": "missed, with an error of 0.23 eV in a change of contact in spectra, against 0.20 for predicting no change, though it met the bar in devices and, over all the spectra, for a change of channel", "least_change_taken_as_resolved": "0.45 eV"}, "hole barrier": {"bar": "missed, with an error of 0.23 eV in a change of contact in spectra, against 0.20 for predicting no change, though it met the bar in devices and, over all the spectra, for a change of channel", "least_change_taken_as_resolved": "0.45 eV"}}, "failed": {"a barrier's change between two contacts, against spectra": "an error in a change of 0.23 eV, against a bar of 0.40 and 0.20 for predicting no change, though it beat that against devices"}}, "limits": "This is an ideal, clean and static contact to an undoped sheet, unlike a metal that is evaporated straight onto one. The free sheet's edges are moved rigidly, which leaves out the contact's screening of the gap and the mixing of their states. Barriers read from transistors can be far lower. Only pure Fe, Co and Ni have spin, and no charge density wave is looked for. The sheet can shift one thin slab's work function by up to about 0.3 eV.", "caution": "Some of these results are doubtful; see the notes after them.", "definitions": "The electron barrier is the sheet's conduction edge less the Fermi level, and the hole barrier the Fermi level less its valence edge. The spacing is between the two facing planes of atoms. The work of separation parts the two without letting either relax.", "free_sheet": {"structure": "2H", "lattice_A": [3.17, 3.17], "ionisation_energy_eV": 5.89, "electron_affinity_eV": 3.823}, "values": {"electron_barrier_eV": 0.645, "hole_barrier_eV": 1.421, "work_function_of_slab_underside_eV": 4.738, "vacuum_level_change_on_adding_sheet_eV": -0.234, "rigid_work_of_separation_J_per_m2": 0.817, "spacing_between_outer_planes_A": 2.437}, "cells": [{"contact_thickness": "5 planes", "contact_strains": [0.0444, 0.0444], "area_A2": 26.1, "weight": 0.5, "values": {"electron_barrier_eV": 0.637, "hole_barrier_eV": 1.43, "work_function_of_slab_underside_eV": 4.737, "vacuum_level_change_on_adding_sheet_eV": -0.243, "rigid_work_of_separation_J_per_m2": 0.825, "spacing_between_outer_planes_A": 2.429}, "largest_force_eV_per_A": 0.019, "structure_from_learned_potential": {"cell_A": [[0.0, 5.49, 0.0], [-4.754, -2.745, 0.0], [0.0, 0.0, 27.891]], "symbols": ["W", "S", "S", "W", "S", "S", "W", "S", "S", "Au", "Cu", "Cu", "Cu", "Au", "Cu", "Cu", "Cu", "Au", "Cu", "Cu", "Cu", "Au", "Cu", "Cu", "Cu", "Au", "Cu", "Cu", "Cu"], "positions_A": [[-6.328, 1.844, 19.333], [-6.335, 3.673, 20.891], [-6.345, 3.678, 17.751], [-3.167, 1.844, 19.333], [-3.16, 3.674, 20.891], [-3.149, 3.679, 17.752], [-4.749, 4.582, 19.333], [-4.747, 6.414, 20.891], [-4.748, 6.402, 17.752], [-0.001, 0.0, 15.296], [-4.843, 0.059, 15.349], [-2.388, -1.473, 15.355], [-2.284, 1.421, 15.35], [-3.17, 0.0, 13.313], [-3.17, 2.745, 13.276], [-0.792, 1.372, 13.276], [-0.792, 4.117, 13.276], [-1.585, 2.745, 11.193], [-1.585, 0.0, 11.212], [-3.962, 1.372, 11.212], [-3.962, -1.372, 11.212], [0.0, 0.0, 9.152], [-4.754, 0.0, 9.104], [-2.377, -1.372, 9.104], [-2.377, 1.372, 9.104], [-3.17, 0.0, 7.0], [-3.17, 2.745, 7.086], [-0.792, 1.372, 7.086], [-0.792, 4.117, 7.086]]}, "structure_after_dft": {"cell_A": [[0.0, 5.49, 0.0], [-4.754, -2.745, 0.0], [0.0, 0.0, 27.891]], "symbols": ["W", "S", "S", "W", "S", "S", "W", "S", "S", "Au", "Cu", "Cu", "Cu", "Au", "Cu", "Cu", "Cu", "Au", "Cu", "Cu", "Cu", "Au", "Cu", "Cu", "Cu", "Au", "Cu", "Cu", "Cu"], "positions_A": [[-6.326, 1.846, 19.308], [-6.334, 3.676, 20.87], [-6.347, 3.684, 17.726], [-3.164, 1.846, 19.308], [-3.157, 3.676, 20.87], [-3.143, 3.683, 17.726], [-4.746, 4.584, 19.307], [-4.746, 6.415, 20.87], [-4.746, 6.4, 17.727], [-0.001, -0.001, 15.243], [-4.848, 0.09, 15.314], [-2.412, -1.498, 15.318], [-2.253, 1.408, 15.316], [-3.17, 0.0, 13.316], [-3.17, 2.745, 13.238], [-0.792, 1.372, 13.238], [-0.792, 4.117, 13.238], [-1.585, 2.745, 11.187], [-1.585, 0.0, 11.221], [-3.962, 1.372, 11.221], [-3.962, -1.372, 11.221], [0.0, 0.0, 9.179], [-4.754, 0.0, 9.14], [-2.377, -1.372, 9.14], [-2.377, 1.372, 9.14], [-3.17, 0.0, 7.062], [-3.17, 2.745, 7.142], [-0.792, 1.372, 7.142], [-0.792, 4.117, 7.142]]}}, {"contact_thickness": "6 planes", "contact_strains": [0.0444, 0.0444], "area_A2": 26.1, "weight": 0.5, "values": {"electron_barrier_eV": 0.654, "hole_barrier_eV": 1.413, "work_function_of_slab_underside_eV": 4.739, "vacuum_level_change_on_adding_sheet_eV": -0.225, "rigid_work_of_separation_J_per_m2": 0.81, "spacing_between_outer_planes_A": 2.445}, "largest_force_eV_per_A": 0.027, "structure_from_learned_potential": {"cell_A": [[0.0, 5.49, 0.0], [-4.754, -2.745, 0.0], [0.0, 0.0, 29.985]], "symbols": ["W", "S", "S", "W", "S", "S", "W", "S", "S", "Au", "Cu", "Cu", "Cu", "Au", "Cu", "Cu", "Cu", "Au", "Cu", "Cu", "Cu", "Au", "Cu", "Cu", "Cu", "Au", "Cu", "Cu", "Cu", "Au", "Cu", "Cu", "Cu"], "positions_A": [[-4.756, -0.912, 21.426], [-4.754, 0.92, 22.985], [-4.754, 0.908, 19.845], [-1.581, -0.906, 21.426], [-1.587, 0.924, 22.985], [-1.597, 0.929, 19.845], [-3.173, 1.839, 21.426], [-3.167, 3.669, 22.984], [-3.156, 3.674, 19.846], [-0.002, 0.0, 17.39], [-4.841, 0.058, 17.439], [-2.388, -1.473, 17.443], [-2.286, 1.42, 17.44], [-3.17, 0.0, 15.401], [-3.17, 2.745, 15.368], [-0.792, 1.372, 15.368], [-0.792, 4.117, 15.368], [-1.585, 2.745, 13.287], [-1.585, 0.0, 13.298], [-3.962, 1.372, 13.298], [-3.962, -1.372, 13.298], [0.0, 0.0, 11.203], [-4.754, 0.0, 11.205], [-2.377, -1.372, 11.205], [-2.377, 1.372, 11.205], [-3.17, 0.0, 9.149], [-3.17, 2.745, 9.105], [-0.792, 1.372, 9.105], [-0.792, 4.117, 9.105], [-1.585, 2.745, 7.0], [-1.585, 0.0, 7.085], [-3.962, 1.372, 7.085], [-3.962, -1.372, 7.085]]}, "structure_after_dft": {"cell_A": [[0.0, 5.49, 0.0], [-4.754, -2.745, 0.0], [0.0, 0.0, 29.985]], "symbols": ["W", "S", "S", "W", "S", "S", "W", "S", "S", "Au", "Cu", "Cu", "Cu", "Au", "Cu", "Cu", "Cu", "Au", "Cu", "Cu", "Cu", "Au", "Cu", "Cu", "Cu", "Au", "Cu", "Cu", "Cu", "Au", "Cu", "Cu", "Cu"], "positions_A": [[-4.75, -0.91, 21.397], [-4.752, 0.921, 22.961], [-4.753, 0.906, 19.816], [-1.578, -0.902, 21.397], [-1.584, 0.928, 22.961], [-1.597, 0.935, 19.816], [-3.17, 1.841, 21.397], [-3.163, 3.67, 22.961], [-3.149, 3.678, 19.816], [-0.001, -0.001, 17.324], [-4.851, 0.079, 17.385], [-2.4, -1.495, 17.387], [-2.262, 1.415, 17.386], [-3.17, 0.0, 15.388], [-3.17, 2.745, 15.317], [-0.792, 1.372, 15.317], [-0.792, 4.117, 15.317], [-1.585, 2.745, 13.269], [-1.585, 0.0, 13.291], [-3.962, 1.372, 13.291], [-3.962, -1.372, 13.291], [0.0, 0.0, 11.224], [-4.754, 0.0, 11.224], [-2.377, -1.372, 11.224], [-2.377, 1.372, 11.224], [-3.17, 0.0, 9.191], [-3.17, 2.745, 9.158], [-0.792, 1.372, 9.158], [-0.792, 4.117, 9.158], [-1.585, 2.745, 7.072], [-1.585, 0.0, 7.16], [-3.962, 1.372, 7.16], [-3.962, -1.372, 7.16]]}}], "notes_on_the_results": {"notes": ["some of the sheet's atoms lie about a bond's length from the contact's, so mixed states may lie in its gap"]}, "run_times": ["starting structure from the learned potential PET-MAD, 2 runs (29 to 33 atoms): 28 to 37 s each on 16 vCPUs (AMD EPYC, Intel Xeon).", "r²SCAN+rVV10 relaxation in our DFT code, 2 runs (29 to 33 atoms): 82 to 331 s each on 16 vCPUs (AMD EPYC, Intel Xeon).", "r²SCAN+rVV10 single point in our DFT code, 2 runs (29 to 33 atoms): 90 to 93 s each on 16 vCPUs (AMD EPYC).", "r²SCAN+rVV10 single points on the whole and its two parts in our DFT code, 2 runs (29 to 33 atoms): 79 to 98 s each on 16 vCPUs (AMD EPYC)."]}